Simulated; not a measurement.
{"formula": "C", "space_group": "Fd-3m", "property": "an insulator's onset of absorption, refractive index and limiting solar efficiency", "method": {"name": "an absorption spectrum, starting from the crystal as relaxed in r²SCAN", "program": "dft", "settings": {"gap": "G0W0", "wavelength": 589, "thickness": 500}, "run_in": "r²SCAN", "by_quantity": ["optical gap: r²SCAN with independent particles and G₀W₀'s gap, where absorption reaches 1 per μm; by direct transitions alone, 1.84 eV above the indirect gap", "band gap: G₀W₀ from r²SCAN", "birefringence: r²SCAN with independent particles and G₀W₀'s gap, at 589 nm; in size", "birefringence: r²SCAN with independent particles and G₀W₀'s gap, at long wavelengths; in size", "electronic permittivity: r²SCAN with independent particles and G₀W₀'s gap", "refractive index: r²SCAN with independent particles and G₀W₀'s gap, at 589 nm", "refractive index: r²SCAN with independent particles and G₀W₀'s gap, at long wavelengths"], "in_general": "Direct transitions are summed as independent particles, usually on r²SCAN's bands, and all are moved by one shift, to the chosen method's least direct gap. Excitons, local fields, phonons and spin–orbit coupling are left out. Abbe numbers are typically a quarter too high, and absorption near the edge is often only half the measured. The DFT code gives the shifted dielectric function and the gap's transitions, from few k-points, since it interpolates by k·p theory. Our own scripts work out the absorption, indices, Kane energy and a film's limiting efficiency under NREL's ASTM G173 spectrum.", "caveats": ["A shift to G₀W₀'s gap, with no excitons to draw the absorption back down, tends to make the index and its dispersion too low, most where the gap is wide."]}, "notes": ["A shift to G₀W₀'s gap, with no excitons to draw the absorption back down, tends to make the index and its dispersion too low, most where the gap is wide. Our tests of the index and the Abbe number were with HSE06's gap."], "values": {"photon_energy_at_which_absorption_reaches_1_per_μm_in_eV": "7.6 (by direct transitions alone, 1.84 eV above the indirect gap)", "height_of_the_onset_of_absorption_above_the_band_gap_in_eV": 1.84, "Kane_energy_of_the_transition_across_the_least_direct_gap_in_eV": 17.5, "spread_of_the_onset_of_absorption_between_polarisations_in_eV": 0, "absorption_coefficient_at_589_nm_in_per_μm": 0, "limiting_solar_efficiency_of_a_film_500_nm_thick_in_%": 0, "refractive_index_at_589_nm": 2.28, "refractive_index_at_589_nm_if_that_lies_below_the_direct_gap": 2.28, "long-wave_refractive_index_by_independent_particles": 2.26, "electronic_permittivity_by_independent_particles": 5.11, "birefringence_at_589_nm": 0, "birefringence_at_589_nm_if_that_lies_below_the_direct_gap": 0, "long-wave_birefringence_by_independent_particles": 0, "Abbe_number": 77.1, "band_gap_by_G₀W₀_to_which_the_spectrum_is_moved_in_eV": 5.76}, "structure": {"origin_choice": 2, "cell": {"a": 3.56}, "sites": [["C", "8a", 0.125, 0.125, 0.125]], "relaxed_in": "r²SCAN", "starting_structure": "a measured one from the Crystallography Open Database"}, "notes_on_the_results": {"notes": ["Optical spectrum by independent particles, in the DFT code with r²SCAN, without excitons, local fields, phonons or spin–orbit coupling. Every transition is moved up by 1.71 eV, which makes the least direct gap the same as in G₀W₀ from r²SCAN, 7.60 eV. The band gap in G₀W₀ from r²SCAN is 5.76 eV, and without phonons nothing is absorbed between the two.", "The transition across r²SCAN's least direct gap, at Γ, is allowed: its Kane energy 2|p|²/m is 17.50 eV, as a mean over polarisations. Both ends of the gap are degenerate there, and the Kane energy is for one state at one end, summed over those at the other. If their numbers differ, that one state is at the end with fewer.", "Averaged over polarisations, absorption reaches 1 per μm (10⁴ cm⁻¹) at 7.60 eV, which is 1.84 eV above the band gap of 5.76 eV, and 10 per μm at 7.68 eV. At 589 nm (2.10 eV) there is none.", "Up to 15 eV, the mean ε₂ has a peak of 30 at 13.5 eV.", "With the ions held, the mean permittivity is 5.11 in the static limit, for a long-wave index of 2.26. At 589 nm the refractive index is 2.28. The index rises by 0.0166 from 656 to 486 nm, for an Abbe number of 77.1.", "So wide a gap takes little sunlight: a film 500 nm thick would have a limiting efficiency of 0.0%."]}, "run_times": {"this_calculation": ["G₀W₀@r²SCAN quasiparticle energies with their ground state, 6 runs (2 atoms): from 1 s (3×3×3 k-mesh, 30 bands, 100 eV screening cutoff) to 11 s (3×3×3 k-mesh, 381 bands, 600 eV screening cutoff) on 4 vCPUs (Intel Xeon), summing to 37 s.", "r²SCAN single point with band energies (2 atoms, 9×9×9 k-mesh, bands at 12 k-points): 1 s on 4 vCPUs (Intel Xeon).", "r²SCAN single point with independent-particle optics, 2 runs (2 atoms, 11×11×11 k-mesh): 1 s (1 k-point for the optics, 4 empty bands) and 2 s (5 empty bands) on 4 vCPUs (Intel Xeon).", "Together these used 2.7 vCPU-minutes."]}}